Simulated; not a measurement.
{"formula": "TaNb2Au", "space_group": "Cmmm", "property": "optical response and colour of a metal", "method": {"name": "r²SCAN", "program": "dft", "known_error": "In our tests on 21 metals, its reflectance near 633 nm missed the measured one by 4 percentage points in the median, but by 19 to 28 in copper, TiN and AuAl₂, and in an earlier test by 38 in VN."}, "notes": ["The spectrum is that of independent particles, without local fields or spin–orbit coupling. The free electrons' damping isn't calculated, but taken as 0.1 eV. The transitions between bands are smeared by 0.1 eV, and their lifetimes, which would smooth peaks and dips, are left out.", "A reflectance is a flat surface's at normal incidence, and the colour is that of its mirror reflection in daylight. They and ε are means over polarisations. The film is free-standing and has that mean ε, and the sunlight is AM1.5G. The sphere is far smaller than the wavelength, and a value for a range is a mean over photon energy.", "r²SCAN puts the filled d bands of Au too high, so any transitions from them begin too low, in a true metal by some tenths of an eV.", "The lowest plasmon is taken as the first energy at which ε₁ rises through zero with an ε₂ under 2, or under 5 if that zero is sharp. The strongest peak of energy loss can lie far higher. Over 8 eV ε₁ often grazes zero, so the plasmon can be many eV wide, and another zero could have counted. Its energy hasn't been tested against measurement."], "structure": {"cell": {"a": 3.479, "b": 4.396, "c": 9.268}, "sites": [["Ta", "2a", 0, 0, 0], ["Nb", "4l", 0, 0.5, 0.2509], ["Au", "2d", 0, 0, 0.5]], "relaxed_in": "r²SCAN", "starting_structure": "a calculated one, made by putting other elements into a structure from the Materials Project or the Crystallography Open Database and relaxing it with the learned potential PET-OMat"}, "values": {"unscreened_plasma_energy_of_free_electrons_eV": 5.42, "least_unscreened_plasma_energy_over_polarisations_eV": 4.57, "polarisation_of_plasmon_and_onset": "along a", "lowest_plasmon_eV": 15.6, "interband_onset_eV": null, "reflectance_percent": {"450 nm": 56, "550 nm": 59, "633 nm": 65, "650 nm": 67}, "permittivity_at_633_nm": {"ε1": -9.8, "ε2": 22}, "interband_ε2": {"0.5 eV": 93, "0.75 eV": 60, "1 eV": 49, "1.25 eV": 42, "1.5 eV": 36, "2 eV": 21, "3 eV": 16, "5 eV": 13}, "plasmonic_quality_−ε1/ε2_at_633_nm": 0.43, "colour_CIELAB": {"L*": 81, "a*": 3, "b*": 4, "C*": 5}, "sunlight_absorbed_by_an_opaque_piece_percent": 34, "daylight_through_a_10_nm_film_percent": 21, "width_of_hyperbolic_range_eV": 0.0, "absorption_of_a_small_sphere_in_water_um2_per_um3": {"400 to 700 nm": 14, "700 to 1350 nm": 3.4}, "mean_interband_ε2_from_800_to_2500_nm": 53}, "ground_state": {"method": "r²SCAN", "program": "dft", "energy_above_hull_meV_per_atom": 17, "magnetic_order": "none"}, "notes_on_the_results": {"notes": ["The free electrons' plasma energy is 5.42 eV (6.0 along a, 5.7 along b and 4.6 along c). The plasmon is given for light polarised along a, where the crystal conducts best. That polarisation's ε₁ first rises through zero at 3.10 eV, but with an ε₂ of 16 that is too damped to count as a plasmon. The lowest zero that is sharp, or has little loss, is the plasmon at 15.60 eV.", "For light polarised along a, the ε₂ of the transitions between bands is already over 1 at 0.3 eV, the lowest energy that is looked at, so no onset is given. A clear window, in which it stays under 1 just above the plasmon, is looked for only where the plasmon lies under 5 eV.", "At 633 nm, depending on the polarisation, it reflects 65% along a, 66% along b and 63% along c, a contrast of 4 points by the unrounded values.", "The absorption of a small sphere of it in water has no strong, clear peak between 0.5 and 5 eV, but rises to 40 μm² per μm³ by 5 eV. The sphere's plasmon needs ε₁ near −3.5 and a small ε₂.", "From 4.41 eV to 5.14 eV, ε₁ is negative for one polarisation and positive for another, and that is the widest of several such stretches. But to count as hyperbolic it has to be larger in size than ε₂ in both, and no such range is 0.05 eV wide. Within that stretch it comes nearest at 4.92 eV, where ε is −2.3 + 13i along a, −3.1 + 12i along b and 2.0 + 11i along c."]}, "run_times": {"this_property": ["r²SCAN single point with independent-particle optics (4 atoms, 1,024 k-points, 37 empty bands): 4.8 min on 4 vCPUs (AMD EPYC)."]}}